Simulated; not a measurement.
{"formula": "PdAgAu6", "space_group": "P4/mmm", "property": "electric field gradients and quadrupole couplings", "method": {"name": "r²SCAN", "program": "dft", "known_error": "In our tests on 74 crystals, 83 quadrupole couplings of various elements lay typically 10% from the measured ones, and within 25% four times in five, though small ones can be far off."}, "notes": ["Spin–orbit coupling is left out, which can move the gradients at and beside Au. In our tests it moved some heavy elements' by next to nothing, and Bi's in Bi₂Se₃ by over half."], "caution": "Some of these results are doubtful; see the notes after them.", "structure": {"cell": {"a": 5.768, "c": 4.119}, "sites": [["Pd", "1a", 0, 0, 0], ["Ag", "1c", 0.5, 0.5, 0], ["Au", "2f", 0, 0.5, 0], ["Au", "4k", 0.248, 0.248, 0.5]], "relaxed_in": "r²SCAN", "starting_structure": "a calculated one from the Alexandria database"}, "values": {"sites": null}, "ground_state": {"method": "r²SCAN", "program": "dft", "energy_above_hull_meV_per_atom": 0, "magnetic_order": "none"}, "notes_on_the_results": {"notes": ["The gradients are for atoms at rest. Vzz is the tensor's principal value of largest size, in 10²¹ V/m², and η its asymmetry. C_Q is the size of eQVzz/h, for ¹⁹⁷Au, which has spin 3/2 and Q = +547 mb (Stone, IAEA, INDC(NDS)-0833, 2021). A site's number counts its element's sites in the structure's order. None is given as a value, since a gradient at Au didn't settle.", "At Au1, Vzz = +4.47 at right angles to c (towards a neighbouring Ag) and η = 0.83, so ¹⁹⁷Au has C_Q = 59.1 MHz and its NQR line at 32.8 MHz.", "The gradient at Au2 didn't settle, since its Vzz of about −0.27 changes by 0.11 on a coarser mesh of k-points.", "By Löwdin's projections, Au1's d orbitals hold 9.78 electrons, and dxy + dx²−y² − (dxz + dyz)/2 − dz² is −0.01, with z along the axis of Vzz. These counts move charge from anions to cations, so they compare only between sites with like neighbours, and to about 0.03 electron. A positive imbalance makes Vzz more positive, but uneven p orbitals, which aren't counted, often outweigh it.", "Vzz at other sites: Pd +0.08, Ag −0.21.", "At another element's site that isn't called unsure, a coarser mesh of k-points may change the gradient by up to a quarter, or by 0.04 × 10²¹ V/m² where it is small."]}, "run_times": {"this_property": ["r²SCAN single point with electric field gradients (8 atoms, 2,744 k-points, 800 eV cutoff): 36 s on 16 vCPUs (AMD EPYC).", "r²SCAN single point with electric field gradients (8 atoms, 1,408 k-points, 800 eV cutoff): 64 s on 4 vCPUs (AMD EPYC).", "r²SCAN single point (8 atoms, 648 k-points): 29 s on 4 vCPUs (AMD EPYC).", "Together these used 16 vCPU-minutes."]}}